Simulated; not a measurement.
{"material": "amorphous SiO₂/largely crystalline HfO₂ with an oxide layer of 50% Ag and 50% Mg", "family": "dipole layers between amorphous silica and largely crystalline hafnia", "design": {"dopant": "Mg", "codopant": "Ag", "share": 50}, "added_cations_1e14_per_cm2": {"Ag": 3.63, "Mg": 3.63}, "method": "Learned potentials made this structure. NEP89 quenched the two films, and PET-MAD relaxed them, and then, with every mass set to 25 u, melted the middle of the stack at 5000 K, held it at 3200 K for 4.5 ps, cooled it to 1400 K in 9 ps and then to 100 K, and relaxed it. r²SCAN at 500 eV (PAW, Γ point, dipole correction) then relaxed it for up to 12 steps, towards 0.12 eV/Å. Atoms tagged 0 stayed where the potentials put them, and those tagged 2 moved as one body. The undoped stacks' and crystalline oxides' values were calculated beforehand in the DFT code, with the same PAW files. A threshold shift is the vacuum step of a blank, which is the same stack with a layer of HfO₂, less this stack's.", "check_against_measurements": "This method missed its check: for six elements, differences between mean shifts were 0.32 V off, where 0.25 was allowed and predicting no change gives 0.44. That supports a large change's direction, and not its size. The other quantities are unchecked. No measured shift was compared for Ag.", "limits": "There is no silicon channel, gate metal or fixed charge, and the layer was put at the interface by hand. The potentials have no explicit long-range electrostatics. PET-MAD's energies favour large dipoles more than r²SCAN's do, so it probably exaggerates differences between layers. The slab's free faces can set its gap. The melt's height is fixed by an assumed volume for each oxide, which the added thickness mostly repeats.", "note": "This is one small glass. Its step scatters from glass to glass by 0.6 to 1.2 V, depending on the layer, so only the mean of many is a prediction. A state's shares are as the DFT code divides it among the atoms, and another division would give other shares.", "zero_of_the_shifts": "The blank only adds HfO₂ to HfO₂, which should shift nothing, yet its vacuum step lies 0.26 ± 0.05 V from that of the stack with no layer, for an unknown cause. So the zero of these shifts is unsure by about that much, and those from the blank were mostly more negative than the measured ones.", "threshold_shift_of_all_cells_V": {"mean": -0.776, "standard_error": 0.081, "cells": 123, "mean_from_the_stack_with_no_layer": -0.506}, "r2SCAN": {"vacuum_step_hafnia_less_silica_eV": -1.316, "slab_gap_eV": 2.73, "highest_filled_state_shares": {"O": 0.45, "Si": 0.01, "Hf": 0.02, "Ag": 0.51, "Mg": 0.01}, "lowest_empty_state_shares": {"O": 0.44, "Si": 0.02, "Hf": 0.09, "Ag": 0.43, "Mg": 0.02}, "threshold_shift_V": -0.344, "largest_force_left_eV_per_angstrom": 0.109, "dopants": {"Ag": {"effective_coordination_number": 3.58, "oxygen_bond_angstrom": 2.315, "share_of_its_oxygens_on_Si": 0.29, "share_of_its_oxygens_on_Hf": 0.93}, "Mg": {"effective_coordination_number": 4.29, "oxygen_bond_angstrom": 2.006, "share_of_its_oxygens_on_Si": 0.18, "share_of_its_oxygens_on_Hf": 0.88}}, "Si_O_Si_bridges": 44, "oxygens_on_one_Si": 8, "O_O_bonds": 0}, "structure_from_the_learned_potentials": {"cell_angstrom": [10.5, 10.5, 28.0], "elements": "O O O O O O Si O O O O Si O Si O O O O O O Si Si O O O Si O O Si Si O O Si O O O Si Si O O O Si O Si O Si O O O O O Si Si Si O O Si Si O Si O Si O Si O O O Si O O O Si O Hf Hf O O Hf O Hf Hf O O Hf O O Hf O O O O O Hf Hf Hf O O O O O O Hf O Hf O O O Hf O Hf O Hf Hf Hf O O Hf O O O O O O Hf O O O O O O O O Hf O O O Hf Hf O O Hf Hf O O O Ag O O O Ag Mg Mg Mg Ag O Ag O Mg", "tags": "01110010100100101010101110010100001011001011010001100111001001001101110112221122112222222111111122212222122211122111112121111222112112212122211111111111111111", "positions_angstrom": [[5.513, 0.102, 5.434], [9.858, 0.627, 9.783], [10.238, 6.386, 11.983], [6.064, 6.958, 10.279], [1.048, 9.253, 6.198], [4.401, 6.578, 8.322], [4.326, 3.322, 9.51], [0.268, 1.223, 5.393], [4.388, 1.886, 10.282], [9.171, 1.807, 7.379], [7.974, 6.078, 5.265], [10.125, 2.241, 14.923], [6.774, 4.021, 6.243], [9.333, 6.546, 8.007], [5.212, 0.545, 12.543], [2.059, 8.61, 8.511], [9.895, 8.854, 11.015], [5.366, 3.629, 8.325], [9.294, 6.686, 9.61], [2.837, 3.448, 8.884], [5.077, 7.705, 9.264], [8.251, 4.642, 6.043], [4.681, 4.411, 10.675], [7.94, 7.441, 11.906], [0.213, 2.781, 13.454], [6.03, 10.327, 8.448], [4.247, 4.987, 6.28], [6.348, 0.248, 10.004], [10.263, 1.562, 8.531], [2.444, 8.657, 10.058], [8.074, 7.434, 7.452], [4.642, 2.486, 6.026], [9.298, 1.867, 5.759], [9.106, 3.44, 5.321], [0.229, 0.537, 12.297], [2.879, 0.58, 5.933], [5.63, 1.232, 11.113], [1.335, 6.112, 11.663], [4.71, 0.629, 7.907], [7.489, 8.835, 5.338], [9.201, 0.945, 14.909], [4.408, 0.924, 6.317], [1.902, 7.41, 10.911], [1.194, 1.83, 12.565], [7.22, 0.104, 7.394], [5.638, 3.974, 11.911], [5.75, 8.758, 8.211], [9.016, 5.047, 7.433], [2.831, 7.26, 6.377], [1.633, 2.452, 11.142], [1.741, 10.0, 10.578], [1.318, 0.357, 6.313], [1.547, 7.996, 7.104], [1.53, 3.468, 9.9], [1.888, 6.048, 13.177], [1.434, 4.92, 10.598], [7.268, 7.373, 6.018], [4.265, 6.544, 6.7], [5.456, 7.574, 12.858], [5.257, 3.793, 6.712], [1.049, 0.831, 7.85], [6.424, 6.871, 11.865], [5.643, 7.14, 6.058], [7.098, 10.354, 5.782], [6.48, 2.608, 11.52], [4.052, 8.613, 10.158], [0.276, 7.023, 7.386], [0.165, 10.258, 10.897], [6.618, 5.238, 12.28], [0.227, 3.041, 9.055], [8.124, 0.929, 5.121], [9.297, 7.369, 11.077], [3.879, 9.601, 17.299], [0.519, 1.846, 22.448], [0.519, 7.1, 22.447], [5.772, 2.999, 22.87], [0.62, 9.84, 17.12], [1.648, 7.668, 14.42], [9.273, 8.25, 22.871], [9.27, 9.685, 21.343], [8.953, 3.569, 17.485], [4.857, 2.12, 18.294], [2.264, 8.248, 22.873], [7.519, 7.102, 22.452], [7.518, 0.596, 20.862], [4.018, 0.596, 20.86], [2.269, 4.434, 21.35], [5.77, 8.25, 22.879], [9.27, 5.808, 22.82], [5.731, 4.776, 19.19], [2.291, 4.456, 19.172], [2.357, 6.989, 18.903], [7.852, 0.72, 18.741], [2.111, 8.533, 17.665], [4.389, 1.948, 14.05], [9.254, 9.817, 19.21], [7.522, 3.322, 21.055], [4.019, 5.847, 20.865], [0.522, 5.839, 20.867], [5.922, 10.048, 18.984], [0.521, 3.313, 21.058], [4.019, 7.098, 22.451], [5.766, 0.558, 22.817], [2.268, 9.683, 21.342], [2.545, 1.514, 13.356], [0.519, 8.563, 21.048], [2.272, 5.806, 22.821], [5.771, 4.439, 21.346], [3.658, 2.417, 15.829], [3.868, 0.542, 18.764], [7.702, 7.654, 17.251], [5.769, 9.687, 21.347], [9.273, 4.437, 21.349], [9.452, 8.736, 16.726], [5.173, 7.162, 17.856], [0.53, 4.393, 17.237], [2.226, 3.185, 17.151], [0.934, 2.139, 15.895], [2.267, 2.995, 22.878], [10.23, 8.045, 15.02], [4.02, 3.321, 21.061], [2.19, 1.67, 18.372], [2.867, 9.076, 13.927], [4.019, 5.722, 18.707], [3.905, 4.53, 17.09], [9.268, 0.556, 22.815], [4.02, 8.57, 21.062], [0.518, 0.589, 20.863], [4.715, 3.665, 13.194], [5.878, 9.626, 15.266], [7.518, 5.848, 20.867], [7.304, 2.327, 17.625], [5.961, 8.923, 17.146], [9.27, 2.998, 22.875], [5.767, 5.808, 22.82], [9.554, 1.91, 18.481], [7.52, 1.852, 22.444], [0.668, 5.714, 18.743], [7.518, 8.57, 21.061], [2.268, 0.553, 22.814], [4.018, 1.848, 22.446], [5.57, 3.2, 16.847], [2.222, 9.799, 19.302], [0.012, 7.404, 17.842], [7.805, 10.156, 16.988], [9.974, 5.26, 14.135], [6.112, 2.14, 15.161], [2.376, 7.264, 16.123], [9.244, 4.847, 19.079], [2.015, 0.124, 15.324], [4.828, 9.176, 13.625], [7.335, 0.616, 15.296], [6.838, 6.029, 18.041], [8.722, 7.364, 19.439], [7.156, 4.658, 16.719], [7.12, 4.989, 14.544], [9.245, 3.543, 15.431], [0.531, 0.585, 18.823]]}, "structure_after_r2SCAN": {"cell_angstrom": [10.5, 10.5, 28.0], "elements": "O O O O O O Si O O O O Si O Si O O O O O O Si Si O O O Si O O Si Si O O Si O O O Si Si O O O Si O Si O Si O O O O O Si Si Si O O Si Si O Si O Si O Si O O O Si O O O Si O Hf Hf O O Hf O Hf Hf O O Hf O O Hf O O O O O Hf Hf Hf O O O O O O Hf O Hf O O O Hf O Hf O Hf Hf Hf O O Hf O O O O O O Hf O O O O O O O O Hf O O O Hf Hf O O Hf Hf O O O Ag O O O Ag Mg Mg Mg Ag O Ag O Mg", "tags": "01110010100100101010101110010100001011001011010001100111001001001101110112221122112222222111111122212222122211122111112121111222112112212122211111111111111111", "positions_angstrom": [[5.513, 0.102, 5.434], [9.873, 0.637, 9.792], [10.332, 6.452, 12.019], [6.108, 6.958, 10.242], [1.048, 9.253, 6.198], [4.401, 6.578, 8.322], [4.322, 3.32, 9.506], [0.268, 1.223, 5.393], [4.412, 1.88, 10.269], [9.171, 1.807, 7.379], [7.974, 6.078, 5.265], [10.221, 2.383, 14.785], [6.774, 4.021, 6.243], [9.333, 6.546, 8.007], [5.281, 0.537, 12.51], [2.059, 8.61, 8.511], [9.91, 8.867, 10.987], [5.366, 3.629, 8.325], [9.328, 6.668, 9.613], [2.837, 3.448, 8.884], [5.09, 7.7, 9.26], [8.251, 4.642, 6.043], [4.671, 4.406, 10.672], [7.994, 7.428, 11.886], [0.341, 2.855, 13.337], [6.03, 10.327, 8.448], [4.247, 4.987, 6.28], [6.382, 0.25, 9.989], [10.263, 1.562, 8.531], [2.466, 8.64, 10.051], [8.074, 7.434, 7.452], [4.642, 2.486, 6.026], [9.298, 1.867, 5.759], [9.106, 3.44, 5.321], [0.287, 0.534, 12.296], [2.879, 0.58, 5.933], [5.667, 1.24, 11.083], [1.385, 6.082, 11.652], [4.71, 0.629, 7.907], [7.489, 8.835, 5.338], [9.273, 1.104, 14.784], [4.408, 0.924, 6.317], [1.943, 7.36, 10.847], [1.274, 1.826, 12.505], [7.22, 0.104, 7.394], [5.667, 3.979, 11.876], [5.75, 8.758, 8.211], [9.016, 5.047, 7.433], [2.831, 7.26, 6.377], [1.698, 2.378, 11.056], [1.768, 9.981, 10.58], [1.318, 0.357, 6.313], [1.547, 7.996, 7.104], [1.526, 3.451, 9.878], [2.082, 6.003, 13.094], [1.399, 4.878, 10.598], [7.268, 7.373, 6.018], [4.265, 6.544, 6.7], [5.522, 7.544, 12.831], [5.257, 3.793, 6.712], [1.049, 0.831, 7.85], [6.486, 6.857, 11.822], [5.643, 7.14, 6.058], [7.098, 10.354, 5.782], [6.512, 2.618, 11.477], [4.076, 8.613, 10.158], [0.276, 7.023, 7.386], [0.196, 10.258, 10.891], [6.667, 5.227, 12.21], [0.219, 3.045, 9.035], [8.124, 0.929, 5.121], [9.37, 7.359, 11.08], [4.024, 9.578, 17.183], [0.672, 1.816, 22.326], [0.672, 7.07, 22.324], [5.924, 2.969, 22.748], [0.765, 9.828, 16.984], [1.768, 7.611, 14.277], [9.426, 8.22, 22.749], [9.423, 9.655, 21.221], [9.108, 3.535, 17.388], [5.029, 2.071, 18.22], [2.417, 8.218, 22.751], [7.672, 7.072, 22.33], [7.671, 0.566, 20.74], [4.171, 0.566, 20.738], [2.422, 4.404, 21.228], [5.922, 8.22, 22.757], [9.422, 5.778, 22.698], [5.874, 4.736, 19.067], [2.439, 4.433, 19.058], [2.517, 6.964, 18.752], [7.986, 0.698, 18.619], [2.264, 8.514, 17.524], [4.474, 1.938, 13.997], [9.399, 9.774, 19.052], [7.675, 3.292, 20.933], [4.172, 5.817, 20.743], [0.675, 5.809, 20.745], [6.075, 10.002, 18.867], [0.674, 3.283, 20.936], [4.171, 7.068, 22.329], [5.919, 0.528, 22.695], [2.421, 9.653, 21.219], [2.632, 1.499, 13.294], [0.672, 8.533, 20.926], [2.425, 5.776, 22.699], [5.924, 4.409, 21.224], [3.764, 2.354, 15.778], [4.005, 0.515, 18.645], [7.843, 7.63, 17.177], [5.922, 9.657, 21.225], [9.426, 4.407, 21.227], [9.563, 8.73, 16.704], [5.308, 7.128, 17.72], [0.68, 4.431, 17.122], [2.347, 3.168, 17.041], [0.995, 2.21, 15.803], [2.42, 2.965, 22.756], [10.311, 7.931, 14.976], [4.172, 3.291, 20.938], [2.336, 1.65, 18.26], [2.925, 9.053, 13.77], [4.165, 5.69, 18.586], [4.041, 4.501, 16.976], [9.421, 0.526, 22.693], [4.173, 8.54, 20.94], [0.671, 0.559, 20.741], [4.784, 3.676, 13.19], [5.997, 9.601, 15.159], [7.671, 5.818, 20.745], [7.455, 2.324, 17.545], [6.085, 8.898, 17.031], [9.422, 2.968, 22.753], [5.92, 5.778, 22.697], [9.702, 1.877, 18.382], [7.672, 1.822, 22.322], [0.826, 5.705, 18.638], [7.671, 8.54, 20.938], [2.421, 0.523, 22.692], [4.171, 1.818, 22.324], [5.706, 3.18, 16.775], [2.361, 9.762, 19.176], [0.159, 7.404, 17.775], [7.943, 10.147, 16.854], [9.831, 5.782, 14.916], [6.213, 2.114, 15.086], [2.512, 7.254, 15.979], [9.395, 4.803, 18.971], [1.879, 0.07, 15.11], [4.896, 9.17, 13.535], [7.453, 0.611, 15.15], [6.977, 6.003, 17.943], [8.886, 7.307, 19.367], [7.254, 4.638, 16.618], [7.099, 5.038, 14.474], [9.366, 3.684, 15.332], [0.685, 0.56, 18.699]]}, "run_times": ["melt and quench of 2 cells with the learned potential PET-MAD, 64 runs (158 atoms): 2,712 to 5,168 s each on 4 vCPUs (AMD EPYC, Intel Xeon).", "r²SCAN relaxation, 124 runs (158 atoms): 103 to 993 s each on 16 vCPUs (AMD EPYC, Intel Xeon).", "HSE06 single point, 3 runs (158 atoms): 887 to 1,082 s each on 16 vCPUs (Intel Xeon)."]}